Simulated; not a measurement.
{"material": "amorphous Ni₅₅Ta₂₀Si₁₅Al₁₀", "family": "amorphous metals", "design": {"base": "Ni", "second": "Ta", "second_percent": 20, "third": "Al", "third_percent": 10, "fourth": "Si", "fourth_percent": 15}, "nominal_atomic_percent": {"Al": 10.0, "Ni": 55.0, "Si": 15.0, "Ta": 20.0}, "method": "The learned potential PET-MAD-S 1.6 cooled 6 melts of about 100 atoms (starting temperature 2200 to 2700 K) at 24 to 30 K/ps, with its pressure corrected to DFT's, to 45% of their starting temperature, and then to 300 K in a few ps. r²SCAN then relaxed each glass's atoms and volume at 0 K. So fast a quench leaves more disorder than a real glass has, and the composition may really crystallise or unmix. VASP then calculated the cells in r²SCAN at one k-point, without spin. A cell counts as relaxed if no force is over 0.15 eV/Å. A learned potential proposes how the ions follow a strain, and directions in which it slides are pinned. That can leave one cell's modulus a fifth too high. The moduli are Voigt's averages, an upper bound. Neighbours are counted within the mean of their solid-angle shells, and their means are over the atoms. The mean bond length is over all those pairs. The check against measurements used each kind of bond's median instead, and not this mean. In the list of neighbours alone, the pairs of Ta with any metal are instead counted up to the first minimum in each pair's radial distribution function, pooled over our metallic glasses: 3.62 Å for Al–Ta, 3.54 Å for Ni–Ta and 3.94 Å for Ta–Ta. Those minima are broad, and cutoffs that were 0.1 Å shorter would lower the count around Ta by 1%. The longest of those pairs needn't touch. The solid-angle shells leave out a large atom's furthest neighbours, so the mean coordination number is under this list's average of 12.6, and the mean bond length is shorter than it would be over this list's pairs. Counts up to those minima weren't in the check against measurements. The formation energy is from the elements' crystals and molecules, whose runs had their own cutoff and k-meshes, with no correction.", "check_against_measurements": {"summary": "Against measurements on amorphous metals, this method's mean error, and its root-mean-square error in a change, were: density 3% high and 9% (31 cases); Young's modulus 9% low and 17% (58 cases, and 2 with no value). Over amorphous materials of all sorts, they were 1% high and 2% for 50 bond lengths, and 1% high and 13% for 53 coordination numbers. No formation energy or thermal conductivity was compared. Magnetisations were compared almost only for alloys rich in Fe, Co and Ni. The spins start parallel, so a dilute alloy can keep a moment here and really be no ferromagnet, as Co₄₅Y₅₅ did, with 0.12 T.", "properties": {"density": {"bar": "missed, with an error in a change of 9%, against a bar of 5.5% and 80% for predicting no change", "least_change_taken_as_resolved": "10%"}, "Young's modulus": {"bar": "missed, with an error in a change of 17% (20% among films), against a bar of 11% and 81% for predicting no change", "least_change_taken_as_resolved": "22%"}}}, "caution": "Some of these results are doubtful; see the notes after them.", "density_g_per_cm3": {"mean": 9.948, "standard_error": 0.011, "cells": 6}, "youngs_modulus_gpa": null, "mean_coordination": {"mean": 12.137, "standard_error": 0.092, "cells": 6}, "mean_bond_length_angstrom": {"mean": 2.64, "standard_error": 0.004, "cells": 6}, "formation_energy_ev_per_atom": {"mean": -0.35, "standard_error": 0.002, "cells": 6}, "reuss_lower_bound_on_youngs_modulus_gpa": null, "neighbours": {"Al": {"Al": {"number": 1.133, "median_distance_angstrom": 2.864}, "Ni": {"number": 7.567, "median_distance_angstrom": 2.485}, "Si": {"number": 1.417, "median_distance_angstrom": 2.718}, "Ta": {"number": 2.733, "median_distance_angstrom": 3.002}}, "Ni": {"Al": {"number": 1.376, "median_distance_angstrom": 2.485}, "Ni": {"number": 5.527, "median_distance_angstrom": 2.577}, "Si": {"number": 1.812, "median_distance_angstrom": 2.358}, "Ta": {"number": 3.236, "median_distance_angstrom": 2.684}}, "Si": {"Al": {"number": 0.944, "median_distance_angstrom": 2.718}, "Ni": {"number": 6.644, "median_distance_angstrom": 2.358}, "Si": {"number": 0.556, "median_distance_angstrom": 2.838}, "Ta": {"number": 2.933, "median_distance_angstrom": 2.77}}, "Ta": {"Al": {"number": 1.367, "median_distance_angstrom": 3.002}, "Ni": {"number": 8.9, "median_distance_angstrom": 2.684}, "Si": {"number": 2.2, "median_distance_angstrom": 2.77}, "Ta": {"number": 3.067, "median_distance_angstrom": 3.12}}}, "notes_on_the_results": {"why_null": "Values of youngs_modulus_gpa and reuss_lower_bound_on_youngs_modulus_gpa that aren't known to be sound are left out.", "remarks": ["For Si–Si, over half of the pairs counted lie more than 0.4 Å beyond the sum of their covalent radii, so the figures may take in near contacts as well as bonds."]}, "run_times": ["melt and quench on the learned potential PET-MAD-S 1.6, 6 runs (100 atoms): 5,220 to 6,069 s each on 4 vCPUs (AMD EPYC, Intel Xeon).", "r²SCAN relaxation in VASP, 6 runs (100 atoms): 796 to 1,998 s each on 16 vCPUs (AMD EPYC, Intel Xeon).", "r²SCAN elastic constants in VASP, 6 runs (100 atoms): 1,036 to 1,690 s each on 16 vCPUs (AMD EPYC, Intel Xeon)."]}